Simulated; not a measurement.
{"formula": "KNaSnS3", "space_group": "Cmcm", "property": "spin–orbit splittings at the band edges", "method": {"name": "r²SCAN with spin–orbit coupling", "program": "dft", "known_error": "In our tests on 11 semiconductors with no atom heavier than tellurium, r²SCAN's split-off energies were typically 5% under the measured ones (in Carrier and Wei, arXiv:cond-mat/0403409), while its gaps are usually too narrow, and its spin splittings have had only one test against measurement (Sakano et al., arXiv:1205.3005)."}, "notes": ["The bands, and so the gap, were made self-consistent with spin–orbit coupling, with no atom moved.", "The crystal has an inversion, which with time reversal keeps every level twofold, so no band's spins are split.", "Coordinates of k are in the reciprocal axes of the conventional cell.", "The remaining notes are on the crystal's structure and ground state.", "The gap in r²SCAN+rVV10 is typically 20 to 30% too narrow, by our tests."], "structure": {"cell": {"a": 3.962, "b": 14.507, "c": 11.17}, "sites": [["K", "4c", 0, 0.2591, 0.25], ["Na", "4a", 0, 0, 0], ["Sn", "4c", 0, 0.5448, 0.25], ["S", "4c", 0, 0.9365, 0.25], ["S", "8f", 0, 0.3683, 0.575]], "relaxed_in": "r²SCAN+rVV10", "starting_structure": "a calculated one from the Alexandria database"}, "values": {"r²SCAN_gap_without_the_coupling_eV": 1.3, "r²SCAN_gap_with_the_coupling_eV": 1.31, "valence_top_at": "zone-boundary point k = (0, 1, 0)", "conduction_bottom_at": "Γ", "valence_spin_splitting_meV": 0, "valence_spin_splitting_coefficient_α_eV_Å": 0, "conduction_spin_splitting_meV": 0, "conduction_spin_splitting_coefficient_α_eV_Å": 0}, "ground_state": {"method": "r²SCAN+rVV10", "program": "dft", "energy_above_hull_meV_per_atom": 69, "magnetic_order": "none"}, "notes_on_the_results": {"notes": ["Without the coupling, neither edge is a threefold level that lies clear of the other bands, so no split-off energy is given."]}, "run_times": {"this_property": ["r²SCAN single point, 2 runs (12 atoms): 11 s (40 k-points) and 23 s (144 k-points) on 4 vCPUs (Intel Xeon).", "r²SCAN single point with band energies (12 atoms, 40 k-points, bands at 66 k-points): 14 s on 16 vCPUs (Intel Xeon).", "r²SCAN single point with band energies (12 atoms, 40 k-points, bands at 16 k-points): 14 s on 4 vCPUs (Intel Xeon).", "r²SCAN+SOC single point with band energies (12 atoms, 40 k-points, with a search for the band edges over many further k-points): 15 s on 16 vCPUs (Intel Xeon).", "Together these used 11 vCPU-minutes."]}}